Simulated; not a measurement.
{"formula": "YAcFe2O6", "space_group": "Cm", "property": "Bader charges", "method": {"name": "r²SCAN+U (U = 2.5 eV on Fe), with Bader's analysis of the density", "program": "our DFT code", "known_error": "In our tests on over 100 crystals, our DFT code's and VASP's mean charges of an element differed by 0.01 e in the median, and by about 0.3 e at most, in perchlorates, where our DFT code's match a calculation with all the electrons."}, "notes": ["A Bader charge is not an oxidation state: in a salt it's usually smaller, and in an alloy it also counts how the atoms share the space.", "Our own script averages the atoms' charges, and gives any maximum of the density on a bond between two like atoms of a non-metal or metalloid to those atoms.", "The values leave out spin–orbit coupling.", "The remaining notes are on the crystal's structure and ground state.", "In our tests on oxides, the gap in r²SCAN with a U missed measured ones by 0.5 eV on average, and was about as often too wide as too narrow.", "r²SCAN+U can choose the wrong magnetic order, or give one to a crystal that really has none."], "structure": {"cell": {"a": 7.857, "b": 7.821, "c": 5.554, "beta": 134.84}, "sites": [["Y", "2a", 0, 0, 0], ["Fe", "4b", 0.0216, 0.2504, 0.5449], ["Ac", "2a", 0.5194, 0, 0.0468], ["O", "2a", 0.0212, 0, 0.4319], ["O", "2a", 0.5653, 0, 0.6561], ["O", "4b", 0.2553, 0.1932, 0.0528], ["O", "4b", 0.2876, 0.2935, 0.5758]], "relaxed_in": "r²SCAN+U (U = 2.5 eV on Fe)", "starting_structure": "a calculated one from the Alexandria database"}, "values": {"mean_charges_e": {"Y": 2.23, "Fe": 1.88, "Ac": 2.28, "O": -1.38}, "mean_basin_volumes_Å3": {"Y": 13.0, "Fe": 7.3, "Ac": 19.5, "O": 12.3}}, "ground_state": {"method": "r²SCAN+U", "program": "our DFT code", "energy_above_hull_meV_per_atom": 47, "magnetic_order": "antiferromagnetic"}, "run_times": {"this_property": ["Our DFT code, r²SCAN+U single point with Bader charges (10 atoms, 300 k-points, spin-polarised): 70 s on 16 vCPUs (Intel Xeon)."]}}